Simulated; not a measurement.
{"series": "Core levels after adsorption of ammonia and the primary amines, RNH2, on bare Ru(0001)", "what_changes": "the group R", "about": "These values are gathered from the members' own records, and the series may have further members that aren't given here. A pair of members is compared in the methods that have both. The methods disagree on it if two put it in opposite orders, each by more than any stated margin, and it's otherwise too close to tell if one is within that margin. Signs are counted likewise. A percentage is null where the mean size is within the margin. Agreement between methods doesn't show that they're right.", "quantities": [{"quantity": "N 1s binding energy from the Fermi level, in eV", "methods_and_checks": ["Plane-wave PAW DFT in VASP 6.6.1, as the difference of total energies with and without a core hole, corrected on a surface for the hole's periodic images. Each functional takes the same structure, which r²SCAN+rVV10 in our DFT code relaxed, mostly from a learned potential's proposal. Each element's binding energies are tied to one measured line, so the functionals' agreement on their size shows little, and it's their changes between members that test them. The runs have a frozen core, and on our test molecules r²SCAN's 2p shifts of Al, Si, P and S were on average 6 to 7% larger than all-electron PySCF's, by up to 0.6 eV, and some metals' were off by as large a share or more. A small shift whose initial- and final-state parts nearly cancel can be off by a larger one. A member with unlike atoms of an element gives the sort that its note names. Unless the quantity names an element, that atom can be of another element from one member to the next, as the one that binds comes first. Outside metals each face has its own zero, its vacuum level, so a change of binding energy between faces includes that of their potentials, and spectra wouldn't show it as it stands. Members can differ in their site and coverage, and their own records have the known errors."], "members": [{"member": "NH3", "note": "1s of N in NH3, bonded to 3 H, and to Ru of the surface", "r²SCAN": 399.93, "RPBE": 399.91, "PBEsol": 399.86}, {"member": "MeNH2", "note": "1s of N in MeNH2, bonded to 2 H and C, and to Ru of the surface; its sort is unchecked against measurements", "r²SCAN": 399.83, "RPBE": 399.83, "PBEsol": 399.81}, {"member": "BuNH2", "note": "1s of N in BuNH2, bonded to 2 H and C, and to Ru of the surface; its sort is unchecked against measurements", "r²SCAN": 399.73, "RPBE": 399.72, "PBEsol": 399.71}, {"member": "tBuNH2", "note": "1s of N in tBuNH2, bonded to 2 H and C, and to Ru of the surface; its sort is unchecked against measurements", "r²SCAN": 399.53, "RPBE": 399.55, "PBEsol": 399.52}, {"member": "aniline", "note": "1s of N in aniline, bonded to 2 H and C, and to Ru of the surface; its sort is unchecked against measurements", "r²SCAN": 400.55, "RPBE": 400.5, "PBEsol": 400.53}], "agreement": {"margin": 0.1, "all methods": {"on_each_member's_sign": {"agree": 5, "disagree": 0}, "on_each_pair's_order": {"agree": 8, "disagree": 0, "too_close_to_tell": 2}}, "RPBE against r²SCAN": {"on_each_member's_sign": {"agree": 5, "disagree": 0}, "on_each_pair's_order": {"agree": 8, "disagree": 0, "too_close_to_tell": 2}, "mean_difference": -0.012, "mean_absolute_difference_as_percent_of_the_mean_size": 0.0, "mean_absolute_difference_in_changes_between_members_as_percent_of_their_mean_size": 7.1}, "PBEsol against r²SCAN": {"on_each_member's_sign": {"agree": 5, "disagree": 0}, "on_each_pair's_order": {"agree": 8, "disagree": 0, "too_close_to_tell": 2}, "mean_difference": -0.028, "mean_absolute_difference_as_percent_of_the_mean_size": 0.0, "mean_absolute_difference_in_changes_between_members_as_percent_of_their_mean_size": 5.4}}}, {"quantity": "shift of the named atom's line from the free molecule's, in eV", "methods_and_checks": ["Plane-wave PAW DFT in VASP 6.6.1, as the difference of total energies with and without a core hole, corrected on a surface for the hole's periodic images. Each functional takes the same structure, which r²SCAN+rVV10 in our DFT code relaxed, mostly from a learned potential's proposal. Each element's binding energies are tied to one measured line, so the functionals' agreement on their size shows little, and it's their changes between members that test them. The runs have a frozen core, and on our test molecules r²SCAN's 2p shifts of Al, Si, P and S were on average 6 to 7% larger than all-electron PySCF's, by up to 0.6 eV, and some metals' were off by as large a share or more. A small shift whose initial- and final-state parts nearly cancel can be off by a larger one. A member with unlike atoms of an element gives the sort that its note names. Unless the quantity names an element, that atom can be of another element from one member to the next, as the one that binds comes first. Outside metals each face has its own zero, its vacuum level, so a change of binding energy between faces includes that of their potentials, and spectra wouldn't show it as it stands. Members can differ in their site and coverage, and their own records have the known errors."], "members": [{"member": "NH3", "note": "1s of N in NH3, bonded to 3 H, and to Ru of the surface; counted from free NH3's N bonded to 3 H", "r²SCAN": -0.54, "RPBE": -0.75, "PBEsol": -0.49}, {"member": "MeNH2", "note": "1s of N in MeNH2, bonded to 2 H and C, and to Ru of the surface; counted from free MeNH2's N bonded to 2 H and C; its sort is unchecked against measurements", "r²SCAN": -0.22, "RPBE": -0.38, "PBEsol": -0.16}, {"member": "BuNH2", "note": "1s of N in BuNH2, bonded to 2 H and C, and to Ru of the surface; counted from free BuNH2's N bonded to 2 H and C; its sort is unchecked against measurements", "r²SCAN": 0.02, "RPBE": -0.12, "PBEsol": 0.08}, {"member": "tBuNH2", "note": "1s of N in tBuNH2, bonded to 2 H and C, and to Ru of the surface; counted from free tBuNH2's N bonded to 2 H and C; its sort is unchecked against measurements", "r²SCAN": 0.05, "RPBE": -0.08, "PBEsol": 0.11}, {"member": "aniline", "note": "1s of N in aniline, bonded to 2 H and C, and to Ru of the surface; counted from free aniline's N bonded to 2 H and C; its sort is unchecked against measurements", "r²SCAN": 0.32, "RPBE": 0.17, "PBEsol": 0.39}], "agreement": {"margin": 0.1, "all methods": {"on_each_member's_sign": {"agree": 3, "disagree": 0, "too_close_to_tell": 2}, "on_each_pair's_order": {"agree": 9, "disagree": 0, "too_close_to_tell": 1}}, "RPBE against r²SCAN": {"on_each_member's_sign": {"agree": 3, "disagree": 0, "too_close_to_tell": 2}, "on_each_pair's_order": {"agree": 9, "disagree": 0, "too_close_to_tell": 1}, "mean_difference": -0.158, "mean_absolute_difference_as_percent_of_the_mean_size": 68.7, "mean_absolute_difference_in_changes_between_members_as_percent_of_their_mean_size": 9.0}, "PBEsol against r²SCAN": {"on_each_member's_sign": {"agree": 3, "disagree": 0, "too_close_to_tell": 2}, "on_each_pair's_order": {"agree": 9, "disagree": 0, "too_close_to_tell": 1}, "mean_difference": 0.06, "mean_absolute_difference_as_percent_of_the_mean_size": 26.1, "mean_absolute_difference_in_changes_between_members_as_percent_of_their_mean_size": 2.0}}}, {"quantity": "shift from the substrate's own line, of a surface atom that the species has changed, in eV", "methods_and_checks": ["Plane-wave PAW DFT in VASP 6.6.1, as the difference of total energies with and without a core hole, corrected on a surface for the hole's periodic images. Each functional takes the same structure, which r²SCAN+rVV10 in our DFT code relaxed, mostly from a learned potential's proposal. Each element's binding energies are tied to one measured line, so the functionals' agreement on their size shows little, and it's their changes between members that test them. The runs have a frozen core, and on our test molecules r²SCAN's 2p shifts of Al, Si, P and S were on average 6 to 7% larger than all-electron PySCF's, by up to 0.6 eV, and some metals' were off by as large a share or more. A small shift whose initial- and final-state parts nearly cancel can be off by a larger one. A member with unlike atoms of an element gives the sort that its note names. Unless the quantity names an element, that atom can be of another element from one member to the next, as the one that binds comes first. Outside metals each face has its own zero, its vacuum level, so a change of binding energy between faces includes that of their potentials, and spectra wouldn't show it as it stands. Members can differ in their site and coverage, and their own records have the known errors."], "members": [{"member": "NH3", "note": "3d5/2 of surface Ru bonded to 9 Ru, and to N of the species", "r²SCAN": -0.15, "RPBE": -0.15, "PBEsol": -0.13}, {"member": "MeNH2", "note": "3d5/2 of surface Ru bonded to 9 Ru, and to N of the species; its sort is unchecked against measurements", "r²SCAN": -0.15, "RPBE": -0.15, "PBEsol": -0.12}, {"member": "BuNH2", "note": "3d5/2 of surface Ru bonded to 9 Ru, and to N of the species; its sort is unchecked against measurements", "r²SCAN": -0.16, "RPBE": -0.16, "PBEsol": -0.14}, {"member": "tBuNH2", "note": "3d5/2 of surface Ru bonded to 9 Ru, and to N of the species; its sort is unchecked against measurements", "r²SCAN": -0.18, "RPBE": -0.18, "PBEsol": -0.15}, {"member": "aniline", "note": "3d5/2 of surface Ru bonded to 9 Ru, and to C of the species; its sort is unchecked against measurements", "r²SCAN": -0.27, "RPBE": -0.24, "PBEsol": -0.23}], "agreement": {"margin": 0.1, "all methods": {"on_each_member's_sign": {"agree": 5, "disagree": 0}, "on_each_pair's_order": {"agree": 0, "disagree": 0, "too_close_to_tell": 10}}, "RPBE against r²SCAN": {"on_each_member's_sign": {"agree": 5, "disagree": 0}, "on_each_pair's_order": {"agree": 0, "disagree": 0, "too_close_to_tell": 10}, "mean_difference": 0.006, "mean_absolute_difference_as_percent_of_the_mean_size": 3.3, "mean_absolute_difference_in_changes_between_members_as_percent_of_their_mean_size": null}, "PBEsol against r²SCAN": {"on_each_member's_sign": {"agree": 5, "disagree": 0}, "on_each_pair's_order": {"agree": 1, "disagree": 0, "too_close_to_tell": 9}, "mean_difference": 0.028, "mean_absolute_difference_as_percent_of_the_mean_size": 15.4, "mean_absolute_difference_in_changes_between_members_as_percent_of_their_mean_size": null}}}, {"quantity": "C 1s binding energy from the Fermi level, in eV", "methods_and_checks": ["Plane-wave PAW DFT in VASP 6.6.1, as the difference of total energies with and without a core hole, corrected on a surface for the hole's periodic images. Each functional takes the same structure, which r²SCAN+rVV10 in our DFT code relaxed, mostly from a learned potential's proposal. Each element's binding energies are tied to one measured line, so the functionals' agreement on their size shows little, and it's their changes between members that test them. The runs have a frozen core, and on our test molecules r²SCAN's 2p shifts of Al, Si, P and S were on average 6 to 7% larger than all-electron PySCF's, by up to 0.6 eV, and some metals' were off by as large a share or more. A small shift whose initial- and final-state parts nearly cancel can be off by a larger one. A member with unlike atoms of an element gives the sort that its note names. Unless the quantity names an element, that atom can be of another element from one member to the next, as the one that binds comes first. Outside metals each face has its own zero, its vacuum level, so a change of binding energy between faces includes that of their potentials, and spectra wouldn't show it as it stands. Members can differ in their site and coverage, and their own records have the known errors."], "members": [{"member": "MeNH2", "note": "1s of C in MeNH2, bonded to 3 H and N; its sort is unchecked against measurements", "r²SCAN": 285.7, "RPBE": 285.67, "PBEsol": 285.55}, {"member": "BuNH2", "note": "1s of C in BuNH2, bonded to 2 H, N and C; its sort is unchecked against measurements", "r²SCAN": 285.92, "RPBE": 285.88, "PBEsol": 285.81}, {"member": "tBuNH2", "note": "1s of C in tBuNH2, bonded to N and 3 C; its sort is unchecked against measurements", "r²SCAN": 286.4, "RPBE": 286.38, "PBEsol": 286.37}, {"member": "aniline", "note": "1s of C in aniline, bonded to H and 2 C, and to Ru of the surface; its sort is unchecked against measurements", "r²SCAN": 284.55, "RPBE": 284.55, "PBEsol": 284.63}], "agreement": {"margin": 0.1, "all methods": {"on_each_member's_sign": {"agree": 4, "disagree": 0}, "on_each_pair's_order": {"agree": 6, "disagree": 0}}, "RPBE against r²SCAN": {"on_each_member's_sign": {"agree": 4, "disagree": 0}, "on_each_pair's_order": {"agree": 6, "disagree": 0}, "mean_difference": -0.0225, "mean_absolute_difference_as_percent_of_the_mean_size": 0.0, "mean_absolute_difference_in_changes_between_members_as_percent_of_their_mean_size": 2.3}, "PBEsol against r²SCAN": {"on_each_member's_sign": {"agree": 4, "disagree": 0}, "on_each_pair's_order": {"agree": 6, "disagree": 0}, "mean_difference": -0.0525, "mean_absolute_difference_as_percent_of_the_mean_size": 0.0, "mean_absolute_difference_in_changes_between_members_as_percent_of_their_mean_size": 13.3}}}]}